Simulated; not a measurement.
{"formula": "Cu3TiO4", "space_group": "P2/m", "property": "surface energy and band edges", "of": {"face": "(1 0 0)", "terminations": ["O, with 2 Cu at 0.59 Å beneath it as cut", "O, with CuTi at 0.26 Å beneath it as cut"]}, "method": {"name": "r²SCAN+U (U = 1.4 eV on Ti) on a slab", "program": "dft"}, "notes": ["The slab's two sides differ, so its energy and stress are their means, and any pair of numbers is in the order of the terminations.", "With a U, the d or f electrons at a face may have several states, and no other was sought.", "The slab is bare and stoichiometric. A learned potential (PET-OMat) chose its cut.", "The remaining notes are on the crystal's structure and ground state.", "r²SCAN binds monovalent Cu in oxides too weakly against divalent Cu and the metal, by about 0.1 eV for each Cu atom in our test against measurement. So it makes Cu₂O unstable against CuO and Cu, though the real one is stable.", "r²SCAN+U can choose the wrong magnetic order, or give one to a crystal that really has none."], "caution": "Some of these results are doubtful; see the notes after them.", "structure": {"cell": {"a": 5.469, "b": 2.961, "c": 5.986, "beta": 108.76}, "sites": [["Cu", "1a", 0, 0, 0], ["Cu", "1e", 0.5, 0.5, 0], ["Cu", "1f", 0, 0.5, 0.5], ["Ti", "1g", 0.5, 0, 0.5], ["O", "2m", 0.1144, 0, 0.3295], ["O", "2n", 0.449, 0.5, 0.69]], "relaxed_in": "r²SCAN+U (U = 1.4 eV on Ti)", "starting_structure": "a calculated one from the Alexandria database", "slab": {"atoms": 96, "thickness_A": 15.5, "surface_cell": {"a": 8.41, "b": 8.43, "gamma": 89.4}}}, "values": {"mean_surface_energy_J_per_m2": null, "ionisation_energy_eV": null, "electron_affinity_eV": null}, "ground_state": {"method": "r²SCAN+U", "program": "dft", "energy_above_hull_meV_per_atom": 57, "magnetic_order": "antiferromagnetic"}, "notes_on_the_results": {"notes": ["Those differ slightly, which adds to the error of any difference between the runs, and can by itself fail a check.", "As cut, the slab has an electric field inside, from a polar cut or from charge that passes between its sides, and it wasn't relaxed. Another termination of this face needn't have one. Such a field tilts a slab's levels, and makes its energy depend on its thickness. So its figures are unreliable, and none is given as a value.", "The cut breaks 5.6 Cu–O (2.35 Å) and 5.6 Ti–O (2.01 to 2.04 Å) bonds per nm², for the two new faces together.", "The remaining notes are on the crystal's structure and ground state.", "Another structure of this formula, one from the Materials Project in space group Pnnm, lies 21 meV per atom below the crystal.", "In its magnetic order, a distortion shifts atoms by up to 0.04 Å, which is averaged out in the structure that is given.", "The crystal has moments on Cu, which has no U, and in our tests on such compounds the gap in r²SCAN+U was typically a third of HSE06's."], "on_the_method": {"known_error": "None applies, since it gives no value."}}, "run_times": {"this_property": ["The learned potential PET-OMat, first guess at the structure, which DFT may not use (32 atoms): 10 s on 4 vCPUs (AMD EPYC).", "The learned potential PET-OMat, screening and relaxations of candidate slabs, 8 runs: from 9 s (at most 96 atoms) to 11 min (at most 172 atoms, 8 faces) on 16 vCPUs, summing to 28 min.", "r²SCAN+U single point, with its SCF unconverged (96 atoms, 16 k-points, spin-polarised, cell with vacuum): 37 min on 32 vCPUs (AMD EPYC).", "r²SCAN+U single point, out of memory (96 atoms, 16 k-points, spin-polarised, cell with vacuum): 20 s on 32 vCPUs (AMD EPYC).", "r²SCAN+U single point (96 atoms, 16 k-points, spin-polarised, cell with vacuum): 43 min on 32 vCPUs (AMD EPYC).", "r²SCAN+U single point, 11 runs (spin-polarised): from 62 s (32 atoms, 112 k-points) to 41 min (192 atoms, 9 k-points, cell with vacuum) on 16 vCPUs (AMD EPYC), summing to 1.8 h.", "r²SCAN+U single point, 2 runs (spin-polarised, cell with vacuum): 15 min (256 atoms, 20 k-points) and 52 min (192 atoms, 30 k-points) on 32 vCPUs.", "r²SCAN+U relaxation in a fixed cell, 3 runs (160 atoms, spin-polarised, cell with vacuum): from 6.8 min (4 k-points, 9 steps) to 10 min (9 k-points, 6 steps) on 16 vCPUs (AMD EPYC), summing to 24 min.", "r²SCAN+U relaxation in a fixed cell, 2 runs (256 atoms, spin-polarised, cell with vacuum): 7.0 min (4 k-points, 7 steps) and 16 min (9 k-points, 5 steps) on 32 vCPUs (AMD EPYC).", "r²SCAN+U single point with band energies, 3 runs (spin-polarised): from 18 s (32 atoms, 24 k-points, bands at 1 k-point) to 25 min (256 atoms, 9 k-points, bands at 14 k-points, cell with vacuum) on 16 vCPUs (AMD EPYC), summing to 25 min.", "r²SCAN+U single point with band energies (256 atoms, 20 k-points, bands at 14 k-points, spin-polarised, cell with vacuum): 23 min on 32 vCPUs (AMD EPYC).", "HSE06 single point with band energies (32 atoms, 24 k-points, bands at 2 k-points, spin-polarised): 1.7 min on 32 vCPUs (Intel Xeon).", "Together these used 155 vCPU-hours.", "These runs were for 4 cuts of its faces together."]}}